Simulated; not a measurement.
{"formula": "Rb2InRhO4", "space_group": "P-3m1", "property": "effective masses", "method": {"name": "r²SCAN without spin–orbit coupling or phonons, as the bare bands' conductivity masses, averaged over each edge's carriers at 300 K", "program": "The DFT code and BoltzTraP2 26.3.1"}, "notes": ["A carrier's mass is the harmonic mean over directions.", "The distance to the next band is the least at one k-point, among the states within 0.1 eV of the edge.", "Values are capped at 50 mₑ. A heavier mass is only rough, and the interpolation's noise can make it far too light.", "Coordinates of k are in the reciprocal axes of the conventional cell.", "The remaining notes are on the crystal's structure and ground state.", "The gap of an oxide of Zn, Cd, In or tetravalent Sn in r²SCAN is often half the real one."], "caution": "Some of these results are doubtful; see the notes after them.", "values": {"electron_mass_mₑ": 7.3, "electron_masses_by_direction_mₑ": {"in the ab plane": 4.9, "along c": "over 50"}, "electron_density_of_states_mass_mₑ": 15, "effective_density_of_conduction_states_at_300_K_per_cm3": 1.5e+21, "conduction_bottom_at": "L", "distance_to_the_next_conduction_band_eV": 0.72, "hole_mass_mₑ": 7.3, "hole_masses_by_direction_mₑ": {"in the ab plane": 4.9, "along c": "over 50"}, "hole_density_of_states_mass_mₑ": 12, "effective_density_of_valence_states_at_300_K_per_cm3": 1.1e+21, "valence_top_at": "near k = (0.08, 0, 0.5)", "distance_to_the_next_valence_band_eV": 0.86}, "structure": {"cell": {"a": 3.288, "c": 12.327}, "sites": [["Rb", "2d", "1/3", "2/3", 0.2616], ["In", "1a", 0, 0, 0], ["Rh", "1b", 0, 0, 0.5], ["O", "2d", "1/3", "2/3", 0.5744], ["O", "2d", "1/3", "2/3", 0.9074]], "relaxed_in": "r²SCAN", "starting_structure": "a calculated one from the Open Quantum Materials Database"}, "ground_state": {"method": "r²SCAN", "program": "dft", "energy_above_hull_meV_per_atom": 8, "magnetic_order": "none"}, "notes_on_the_results": {"notes": ["Electrons, whose edge lies at L: 4.93 mₑ in the ab plane and 270 along c, with a harmonic mean of 7.33. Their density-of-states mass, with all bands and valleys, is 15.0 mₑ. At the edge's own wavevector, the next band lies 1.22 eV higher. Among the states within 0.1 eV of the edge, that vertical distance falls to about 0.72 eV.", "Holes, whose edge lies at a point near k = (0.08, 0, 0.5): 4.86 mₑ in the ab plane and 13000 along c, with a harmonic mean of 7.29. Their density-of-states mass, with all bands and valleys, is 12.1 mₑ. At the edge's own wavevector, the next band lies 1.47 eV lower. Among the states within 0.1 eV of the edge, that vertical distance falls to about 0.86 eV.", "HSE06 puts the conduction bottom at Γ, so the electrons' masses may differ from these.", "The gap of these bands, 1.62 eV, is well under HSE06's with spin–orbit coupling, 3.11, but HSE06 can overstate the gaps of such compounds, so either may be the nearer."], "on_the_method": {"known_error": "We have no test on bands as narrow as its electrons' and holes', whose masses depend strongly on the functional, and whose real carriers often hop as small polarons."}}, "run_times": {"this_property": ["r²SCAN single point with band energies, 3 runs (8 atoms, 98 k-points): from 10 s (bands at 77 k-points) to 24 s (bands at 237 k-points) on 4 vCPUs (Intel Xeon), summing to 44 s.", "r²SCAN single point with band energies, 2 runs (8 atoms, 98 k-points, bands at 320 k-points): 5 s each on 16 vCPUs (Intel Xeon).", "BoltzTraP2, band interpolation and Boltzmann transport (8 atoms, 4 bands, 274 irreducible k-points): 5 s on 4 vCPUs (Intel Xeon).", "Together these used 5.9 vCPU-minutes."]}}